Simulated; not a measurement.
{"title": "The binding of Ru–Ru pairs in Al", "host": {"structure": "face-centred cubic", "space_group": "Fm-3m (225)", "sites_in_the_supercell": 108, "its_shortest_side_Å": 12.0}, "method": "Plane-wave PAW DFT in VASP 6.6.1, at 0 K and with no zero-point energy, in one periodic supercell of the ideal crystal. The learned potential PET-MAD proposed starts, and r²SCAN relaxed them. PBEsol and RPBE are single points on those structures, scaled to each one's own volume, and might themselves prefer others. r²SCAN is corrected to a denser k-mesh, on which the other two ran self-consistently. All three share r²SCAN's correction for elastic images. Relaxations were at a fixed lattice, at 420 eV on a 2×2×2 shifted mesh. The pairs' began shaken, and any symmetry that they nearly ended with was then made exact. The guests' values are from final single points at 500 eV, on a 4×4×4 shifted mesh in r²SCAN, with Gaussian smearing of 0.2 eV extrapolated to none. The denser mesh is 6×6×6 shifted, with r²SCAN's density held, so VASP warns of its stress and forces, which aren't used. The potential relaxed 15 placings of the pair, and r²SCAN 3 of those: the nearest few, and the potential's lowest. So a lower form, or a bound one further apart, can have been missed. Alone, Ru was first relaxed without spin, and then given a starting moment in the final point. No lone moment over 0.15 μB lasted, and the pairs ran without spin. A run with spin began with a few cycles of PBEsol+U, which aren't meant to converge, so that its moments started full. No value has a U.", "definitions": "A binding energy is the total energy of the two lone guests' cells, less that of the pair's cell and the perfect one, so it's positive where they attract. It's corrected for each cell's elastic energy with its periodic images, by point dipoles in an anisotropic continuum, from r²SCAN's stresses and stiffness in all three methods. Each guest is on the site that r²SCAN found lowest for it alone, of those listed as tried, and may shift in a pair. Only the lowest place of each sort is given, and another, such as a second kind of void, can lie within 0.03 eV. The host lacks only the atoms that the guests replace. No further vacancy, antisite or third guest takes part, and nothing precipitates, though any of those may lie far lower. Spins are collinear, with no spin–orbit coupling. A relaxation volume is that by which the free crystal would swell, and a moment is that in the atom's own sphere. A guest's neighbours are the host's atoms up to 0.35 Å beyond its nearest. A lone guest's offset of under 0.1 Å from its site may only be left from a shaken start.", "lab_check": "Pairs of two substitutional guests narrowly missed one of our marks against measurements. For five first-neighbour pairs of In in Cu and Ag, measured by perturbed angular correlation (tabulated by Baumvol et al., Phys. Rev. B 22, 5115), r²SCAN's mean error is 0.032 eV, or 29% of their mean binding, where the mark was 30%. But its mean error in their differences is 78% of the mean difference, where the mark was 70%. The sign is right in those five, and in five of six others of In in Ag (measured by Sternik and Królas). The sixth, In–Mn, attracts in the lab, while r²SCAN finds next to no binding. No other host, and no non-metal guest, was checked.", "known_errors": "The cell's size is probably the largest error. Going from 108 to 256 atoms moved r²SCAN's binding energy of the closest pair by 0.004 eV (2%) for Al–Al in Cu and 0.005 (10%) for Cu–Cu in Al, but by 0.08 (48%) for Ti–O in Al, whose greatest fell by 0.06 (60%). So one of under about 0.1 eV may be the cell's, even where the methods agree. Relaxing at the coarser settings can leave 0.02 eV, which is 20% of a weak binding of 0.1 eV. In five cases, denser meshes moved r²SCAN's by up to 0.024 eV (at most 14% of a case's largest), and the other two methods', with the shared correction, by up to 0.04 (at most 42%). In two, a higher cutoff with harder datasets moved them by up to 0.008 eV (5%). Those tests moved a lone guest's relaxation volume by up to 1.3 Å³ (20%). A harder search with the same potential, from another seed, found no lower pair in 6 of 6 cases. All these tests were in Al or Cu, but for one of the self-consistent mesh in Mo. Halving the smearing moves a binding energy by 0.005 eV on average (5% of a weak one), and by up to 0.025. No second code has repeated these values.", "host's_volume_per_atom_Å³": {"r²SCAN": 15.85, "PBEsol": 16.19, "RPBE": 16.76}, "lone_guests_in_r²SCAN": {"Ru": {"site": "in place of Al", "neighbours_Å": "12 Al at 2.76", "off_its_site_Å": 0.0, "Bader_charge": -3.2, "moment_μB": 0.0, "relaxation_volume_Å³": -8.9, "principal_elastic_dipoles_eV": [-5.2, -5.2, -5.2]}}, "pairs": [{"distance_Å": 3.12, "binding_energy_eV": {"r²SCAN": 0.055, "PBEsol": 0.084, "RPBE": 0.065}, "of_which_the_corrections_eV": {"for_images": 0.009, "r²SCAN's_to_the_densest_mesh": 0.252}, "r²SCAN": {"their_sites'_distance_Å": 2.82, "shared_neighbours": 4, "change_in_relaxation_volume_Å³": 3.3, "host's_largest_move_Å": 0.2, "first Ru": {"neighbours_Å": "1 Al at 2.65, 4 Al at 2.69, 4 Al at 2.74, 2 Al at 2.76", "off_its_site_Å": 0.15, "Bader_charge": -3.45}, "second Ru": {"neighbours_Å": "1 Al at 2.65, 4 Al at 2.69, 4 Al at 2.74, 2 Al at 2.76", "off_its_site_Å": 0.15, "Bader_charge": -3.45}}}, {"distance_Å": 4.03, "binding_energy_eV": {"r²SCAN": 0.015, "PBEsol": 0.015, "RPBE": -0.001}, "of_which_the_corrections_eV": {"for_images": 0.011, "r²SCAN's_to_the_densest_mesh": 0.238}, "r²SCAN": {"their_sites'_distance_Å": 3.99, "shared_neighbours": 4, "host's_largest_move_Å": 0.09, "first Ru": {"neighbours_Å": "4 Al at 2.73, 4 Al at 2.74, 4 Al at 2.78", "off_its_site_Å": 0.02, "Bader_charge": -3.38}, "second Ru": {"neighbours_Å": "4 Al at 2.73, 4 Al at 2.74, 4 Al at 2.78", "off_its_site_Å": 0.02, "Bader_charge": -3.38}}}, {"distance_Å": 4.83, "binding_energy_eV": {"r²SCAN": 0.086, "PBEsol": 0.082, "RPBE": 0.072}, "of_which_the_corrections_eV": {"for_images": 0.011, "r²SCAN's_to_the_densest_mesh": 0.235}, "r²SCAN": {"their_sites'_distance_Å": 4.88, "shared_neighbours": 2, "host's_largest_move_Å": 0.08, "first Ru": {"neighbours_Å": "3 Al at 2.74, 2 Al at 2.75, 1 Al at 2.76, 6 Al at 2.77", "off_its_site_Å": 0.03, "Bader_charge": -3.21}, "second Ru": {"neighbours_Å": "3 Al at 2.74, 2 Al at 2.75, 1 Al at 2.76, 6 Al at 2.77", "off_its_site_Å": 0.03, "Bader_charge": -3.21}}}], "greatest_binding_energy_of_these_eV": {"r²SCAN": 0.086, "PBEsol": 0.084, "RPBE": 0.072}, "the_methods'_agreement": {"the_closest_form": "attracts in r²SCAN, PBEsol and RPBE", "each_method's_lowest_form": "attracts in r²SCAN, PBEsol and RPBE", "methods_that_prefer_another_form_than_r²SCAN's_by_over_0.02_eV": "none"}, "pairing_constant": {"about": "The number of pairs over the product of the lone guests' numbers, all three counted per host atom, in a dilute solution at equilibrium. It's summed over the listed forms that bind, each by its number of orientations, and has no vibrational or magnetic entropy, so it's good only to an order of magnitude at best. It's less sure where a lone guest rattles on its site, as F does in Cu, whose 24 orientations could as well count as one. The guests may not move fast enough to reach it.", "log10_at_100_°C": {"r²SCAN": 2.3, "PBEsol": 2.4, "RPBE": 2.2}, "log10_at_400_°C": {"r²SCAN": 1.9, "PBEsol": 1.9, "RPBE": 1.8}}, "atoms_near_r²SCAN's_lowest_pair_Å": "Ru 0.00 0.00 0.00; Ru 3.93 1.98 -1.98; Al 1.94 0.01 1.93; Al 3.98 0.05 -0.05; Al 1.94 -1.93 -0.01; Al 1.99 1.97 -3.92; Al -0.06 1.93 -1.93; Al 1.99 3.92 -1.97; Al -0.02 1.94 1.95; Al 3.95 3.93 -0.04; Al 3.95 0.04 -3.93; Al -0.02 -1.95 -1.94; Al -0.02 -1.95 1.95; Al 3.95 3.94 -3.94; Al 1.96 1.95 -0.04; Al 1.96 0.04 -1.95; Al -1.98 1.94 0.01; Al 5.90 1.99 -0.04; Al -1.98 -0.01 -1.94; Al 5.90 0.04 -1.99; Al -1.97 -0.01 1.95; Al -1.97 -1.95 0.01; Al 5.90 1.99 -3.94; Al 5.90 3.94 -1.99", "doubts": ["Some of these results are doubtful; see the notes after them."], "notes_on_the_results": {"doubts": ["r²SCAN's binding energy is still +0.09 eV in the farthest form, so further shells, and the guests' periodic images, may matter too.", "At 3.12, 4.03 and 4.83 Å, the correction to the densest mesh is over half the size of r²SCAN's binding energy, and a denser one could change it again. The methods share that mesh, so their agreement doesn't test it."]}, "run_times": ["a reference's energy against its size, by r²SCAN in VASP (1 atoms): 53 s on 32 vCPUs (AMD EPYC).", "a reference's energy against its size, by PBEsol in VASP (1 atoms): 31 s on 32 vCPUs (AMD EPYC).", "a reference's energy against its size, by RPBE in VASP (1 atoms): 35 s on 32 vCPUs (AMD EPYC).", "a relaxation by r²SCAN at the quick settings, in VASP, 5 runs (108 atoms): 159 to 1,023 s each on 32 vCPUs (AMD EPYC, Intel Xeon).", "the strained host, for its stiffness, by r²SCAN in VASP, 6 runs (1 atoms): 191 to 357 s each on 32 vCPUs (AMD EPYC).", "tests of the perfect cell for a distortion and a moment, by r²SCAN in VASP (108 atoms): 1,274 s on 32 vCPUs (AMD EPYC).", "a single point by r²SCAN at the final settings, and on a denser mesh with its density held, in VASP, 5 runs (108 atoms): 984 to 4,984 s each on 32 vCPUs (AMD EPYC, Intel Xeon).", "a search with the learned potential PET-MAD, 2 runs: 63 to 77 s each on 8 vCPUs (AMD EPYC).", "a single point by PBEsol at the final settings, in VASP, 5 runs (108 atoms): 220 to 1,688 s each on 32 vCPUs (AMD EPYC, Intel Xeon).", "a single point by RPBE at the final settings, in VASP, 5 runs (108 atoms): 303 to 2,271 s each on 32 vCPUs (AMD EPYC, Intel Xeon)."]}